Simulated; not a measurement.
{"material": "amorphous Si₇₁Al₂₉ oxynitride with 71% N", "nominal_atomic_percent": {"Al": 12.24, "N": 41.03, "O": 16.76, "Si": 29.97}, "how_its_cells_were_made": "The learned potential PET-MAD-S 1.6 cooled 6 melts of about 100 atoms (starting temperature 3700 to 4300 K) at 81 to 94 K/ps, with its pressure corrected to DFT's, to 45% of their starting temperature, and then to 300 K in a few ps. VASP, in r²SCAN+rVV10 without spin, then relaxed each glass's atoms and volume at 0 K. Springs kept the hot anions from pairing. So fast a quench leaves more disorder than a real glass has, and the composition may really crystallise or unmix.", "cell": "Number 4 of 6. One cell's values scatter about the glass's.", "atoms_in_the_cell": {"Al": 13, "N": 41, "O": 18, "Si": 30}, "structure": {"method": "A learned potential's quench, last relaxed in r²SCAN+rVV10 by our DFT code.", "cubic_cell_side_angstrom": 10.439, "positions_angstrom": {"Al": [[9.18, 8.47, 8.22], [4.21, 6.29, 9.19], [4.47, 5.55, 4.97], [3.21, 2.7, 3.32], [3.21, 7.59, 1.45], [6.1, 3.59, 1.76], [4.88, 8.25, 6.24], [1.94, 0.15, 6.04], [10.07, 2.17, 6.33], [1.68, 4.85, 5.15], [5.67, 9.64, 1.51], [5.16, 1.96, 9.31], [7.88, 8.9, 2.62]], "N": [[1.62, 0.75, 1.06], [5.7, 5.41, 6.33], [8.5, 2.67, 5.16], [5.88, 5.45, 8.98], [2.72, 3.63, 1.77], [9.29, 8.43, 6.42], [5.79, 1.78, 5.3], [0.31, 0.74, 5.5], [4.3, 9.84, 5.42], [9.5, 0.79, 0.18], [7.7, 0.4, 6.66], [9.1, 8.63, 1.28], [3.96, 6.25, 2.38], [3.37, 9.22, 2.39], [9.84, 5.8, 1.14], [8.45, 5.82, 5.86], [6.45, 5.32, 1.34], [7.26, 2.46, 2.7], [1.29, 5.54, 3.38], [3.13, 2.19, 9.51], [0.84, 6.37, 6.32], [9.23, 4.39, 3.5], [4.83, 3.1, 7.84], [6.69, 8.11, 5.76], [3.56, 7.01, 5.75], [6.23, 8.1, 2.27], [7.96, 9.53, 9.1], [6.07, 5.92, 4.01], [9.44, 2.37, 8.08], [6.99, 1.69, 9.23], [2.84, 0.93, 3.67], [3.24, 4.28, 4.34], [3.09, 1.42, 6.72], [2.31, 4.19, 7.16], [0.44, 5.22, 9.07], [8.24, 4.23, 9.83], [10.31, 7.79, 9.41], [0.08, 3.99, 6.04], [8.51, 9.85, 4.13], [0.16, 2.96, 0.23], [9.98, 1.63, 2.92]], "O": [[5.08, 3.0, 0.38], [5.16, 10.15, 10.31], [2.47, 6.95, 8.37], [5.44, 0.28, 3.06], [4.27, 7.71, 10.38], [2.87, 9.78, 9.41], [7.31, 10.31, 1.4], [5.37, 0.39, 7.81], [0.73, 9.73, 3.22], [7.24, 3.37, 7.26], [4.75, 8.29, 8.06], [1.83, 7.06, 0.53], [7.92, 6.86, 10.01], [3.36, 4.94, 9.92], [9.69, 7.02, 3.91], [1.84, 8.97, 6.67], [4.92, 2.8, 2.94], [1.01, 0.9, 8.79]], "Si": [[6.0, 1.78, 3.58], [4.63, 0.84, 6.33], [2.23, 0.75, 9.87], [10.2, 1.74, 9.4], [7.05, 5.5, 10.19], [4.33, 9.07, 9.41], [7.08, 0.28, 8.28], [10.07, 0.2, 4.04], [9.92, 4.51, 10.35], [1.21, 6.78, 9.51], [7.96, 9.31, 5.69], [5.74, 6.47, 2.46], [0.08, 1.59, 1.31], [3.44, 3.54, 0.25], [0.81, 4.86, 7.43], [10.15, 5.73, 2.87], [9.05, 4.38, 5.22], [2.05, 10.36, 2.48], [8.76, 2.76, 3.36], [8.47, 9.91, 0.3], [7.99, 2.94, 8.75], [9.74, 7.0, 5.6], [9.32, 7.28, 0.34], [2.23, 7.41, 6.67], [7.26, 1.99, 6.1], [5.79, 4.44, 7.62], [4.03, 10.1, 3.77], [6.83, 6.37, 5.46], [2.79, 5.07, 2.75], [3.17, 2.86, 7.69]]}}, "density": {"method": "The volume that VASP's r²SCAN+rVV10 gave after the learned potential's quench.", "known_error": "It was 4% from the measured density (root mean square) in 45 oxide glasses and dense films.", "g_per_cm3": 3.0}, "thermal_conductivity": {"method": "Calculated by the harmonic theory of Allen and Feldman, in r²SCAN+rVV10 without spin, by our plane-wave PAW DFT code. That relaxed the cell's atoms again at its volume, to 0.003 eV/Å, and found its force constants by perturbation theory, at 500 eV and Γ. They were interpolated to 4×4×4 wavevectors, with the long-ranged forces of the Born charges. A mode's diffusivity sums its couplings to the others by the heat flux, and we gave that sum's delta function a Gaussian's standard deviation of 1.7 meV, which is four spacings of the lower half of the modes. The modes have Bose–Einstein statistics, and the structure is frozen at every temperature. Anharmonicity, the long free paths of sound waves, any electrons' heat and a film's interfaces are left out.", "known_error": "It usually reads low, and it failed its check on films. For about 55 bulk oxide glasses at room temperature, it gave a median 0.8 of the measured value, and 0.65 to 1.1 for eight in ten. About a quarter of those were measured as diffusivities, which we multiplied by our own heat capacities. For 19 oxide and nitride films the median was 0.8 too, but that range was 0.5 to 1.6, and it predicted the changes between one laboratory's films no better than assuming none. In–Zn and In–Ga–Zn oxides read 0.45 to 0.75, and no oxide of Hf or Zr could be checked. Other temperatures are nearly unchecked, and the cold values can be much lower still, as Si₃N₄'s was at 100 K.", "cautions": ["Some of these results are doubtful; see the notes after them."], "at_300_k_w_per_m_k": 1.37, "along_x_y_and_z_at_300_k_w_per_m_k": [1.33, 1.35, 1.42], "by_temperature_w_per_m_k": {"100 K": 0.506, "150 K": 0.816, "200 K": 1.06, "250 K": 1.23, "300 K": 1.37, "400 K": 1.55, "500 K": 1.65, "600 K": 1.72}, "notes_on_the_results": {"cautions": ["In this cell, halving or doubling the Gaussian changes the value at 100 K by 11%."]}}, "dielectric_response": {"method": "Perturbation theory in r²SCAN+rVV10 by our DFT code, on a shifted 2×2×2 mesh, with the ions' part from the harmonic modes at Γ. One soft mode can dominate that part in a cell.", "known_error": "These weren't themselves checked against measurements. In 356 oxide cells both constants were a median 2% above those of a method in VASP, whose static constant erred by about 25% against measured oxides. That one was 1.6 to 1.8 times too high for five of nine films with much La or Zr, and only 0.4 to 0.6 of the four highest measured constants, those of Nb₂O₅, SrTa₂O₆, LaLuO₃ and a bismuth borate.", "electronic_dielectric_constant": 3.66, "static_dielectric_constant": 8.74, "mean_born_charges_e": {"Al": 2.82, "N": -2.37, "O": -2.01, "Si": 3.22}}, "run_times": ["r²SCAN+rVV10 relaxation, perturbation theory with a field and Allen–Feldman sums in our DFT code (102 atoms): 422 s on 16 vCPUs (AMD EPYC)."]}